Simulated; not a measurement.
{"formula": "BaFeTeO6", "space_group": "C2", "property": "surface energy and band edges", "of": {"face": "(0 0 1)", "terminations": ["half a plane of Ba, with O at 1.71 Å beneath it as cut", "half a plane of Ba, with O at 1.71 Å beneath it as cut"]}, "method": {"name": "r²SCAN on a slab, with HSE06 for the band edges that are marked so", "program": "dft", "known_error": "Magnets with a gap are untested, and on ten faces of other crystals ionisation energies were on average 0.8 eV too low in r²SCAN and 0.4 eV off in HSE06, and up to 1.7 and 1.1 too low."}, "notes": ["The slab was started in the crystal's magnetic order, and no other was tried at the face.", "The band edges are the crystal's own, and leave out the face's states in the gap, which either side may hold.", "The moments are sizes, for each element's outermost atoms, however deep those lie. Each is within a sphere whose radius is about 0.4 of its atom's shortest bond, so a change in that bond at the face changes the value by that alone.", "The cut leaves half of one plane on each side, and a face that ends in a whole plane can have very different values.", "The cut breaks 13.0 Ba–O (2.69 to 2.71 Å) bonds per nm², for the two new faces together.", "The slab's two sides end in the same planes, but their atoms may lie differently, so its energy and stress are their means, and any pair of numbers has one for each.", "The slab's atoms weren't shaken in DFT, so any distortion that orders the orbitals at the face may have been missed. In our tests with a U on six faces whose ions have a choice of orbitals, shaking lowered two surface energies, by 12 and 23%.", "The slab is bare and stoichiometric. A learned potential (PET-OMat) chose its cut and starting positions, from which r²SCAN relaxed it, with its middle held. A reconstruction may have been missed.", "The values leave out spin–orbit coupling.", "The remaining notes are on the crystal's structure and ground state.", "r²SCAN can choose the wrong magnetic order, or give one to a crystal that really has none."], "caution": "Some of these results are doubtful; see the notes after them.", "values": {"mean_surface_energy_J_per_m2": 0.88, "ionisation_energy_eV": [3.28, 3.35], "electron_affinity_eV": [2.41, 2.47], "ionisation_energy_hse06_eV": [4.4, 4.47], "electron_affinity_hse06_eV": [2.38, 2.45], "filled_surface_states_above_valence_top_eV": 0.2, "mean_tensile_surface_stress_averaged_over_directions_N_per_m": -0.5, "outer_atoms_move_out_from_slab_middle_A": [{"Ba": -0.46}, {"Ba": -0.42}], "moment_within_spheres_of_topmost_atoms_μB": [{"Fe": 3.09}, {"Fe": 3.1}], "their_moment_within_spheres_in_the_crystal_μB": [{"Fe": 3.12}, {"Fe": 3.12}]}, "structure": {"cell": {"a": 5.286, "b": 8.738, "c": 5.794, "beta": 91.95}, "sites": [["Ba", "2a", 0, 0, 0], ["Fe", "2b", 0, 0.6752, 0.5], ["Te", "2b", 0, 0.3368, 0.5], ["O", "4c", 0.1093, 0.5137, 0.6859], ["O", "4c", 0.1839, 0.2059, 0.7041], ["O", "4c", 0.1936, 0.8169, 0.6758]], "relaxed_in": "r²SCAN", "starting_structure": "a calculated one from the Alexandria database", "slab": {"atoms": 54, "thickness_A": 17.4, "surface_cell": {"a": 5.11, "b": 9.05, "gamma": 87.7}}}, "ground_state": {"method": "r²SCAN", "program": "dft", "energy_above_hull_meV_per_atom": 0, "magnetic_order": "antiferromagnetic"}, "notes_on_the_results": {"notes": ["Those differ slightly, which adds to the error of any difference between the runs, and can by itself fail a check.", "In r²SCAN+U (U = 2.5 eV on Fe) the crystal has a gap of 0.41 eV. Here it's relaxed and cut without the U, which our slabs keep only for closed shells, or for magnets with a clear gap. The slab's d or f electrons may still have settled in other orbitals than the crystal's, which isn't checked directly.", "The remaining notes are on the crystal's structure and ground state.", "The crystal's relaxation began in space group P312 with 9 atoms in the primitive cell, and didn't keep that symmetry.", "Without a U, the gap in r²SCAN of a compound with moments on an open d shell can be several times too narrow."]}, "run_times": {"this_property": ["The learned potential PET-OMat, first guess at the structure, which DFT may not use (18 atoms): 10 s on 4 vCPUs (Intel Xeon).", "The learned potential PET-OMat, screening and relaxations of candidate slabs, 6 runs: from 96 s (at most 96 atoms, 1 face) to 8.9 min (at most 96 atoms, 13 faces) on 16 vCPUs (AMD EPYC), summing to 21 min.", "r²SCAN single point, 32 runs (spin-polarised): from 20 s (18 atoms, 120 k-points) to 14 min (90 atoms, 48 k-points, cell with vacuum) on 16 vCPUs (AMD EPYC), summing to 1.9 h.", "r²SCAN single point (108 atoms, 55 k-points, spin-polarised, cell with vacuum): 15 min on 32 vCPUs (AMD EPYC).", "r²SCAN relaxation in a fixed cell, 7 runs (spin-polarised, cell with vacuum): from 72 s (36 atoms, 15 k-points, 6 steps) to 8.2 min (54 atoms, 56 k-points, 10 steps) on 16 vCPUs (AMD EPYC), summing to 30 min.", "HSE06 single point with band energies (18 atoms, 24 k-points, bands at 3 k-points, spin-polarised): 45 s on 16 vCPUs (AMD EPYC).", "r²SCAN single point with band energies (18 atoms, 24 k-points, bands at 1 k-point, spin-polarised): 24 s on 4 vCPUs (AMD EPYC).", "r²SCAN single point with band energies, 3 runs (spin-polarised): from 17 s (18 atoms, 72 k-points, bands at 1 k-point) to 4.7 min (90 atoms, 12 k-points, bands at 17 k-points, cell with vacuum) on 16 vCPUs (AMD EPYC), summing to 8.8 min.", "HSE06 single point, with its SCF unconverged (36 atoms, 16 k-points, spin-polarised, cell with vacuum): 6.6 min on 16 vCPUs (AMD EPYC).", "HSE06 single point (36 atoms, 16 k-points, spin-polarised, cell with vacuum): 3.0 h on 16 vCPUs (AMD EPYC).", "HSE06 single point, 2 runs (spin-polarised, cell with vacuum): 2.1 min (36 atoms, 8 k-points) and 5.3 min (54 atoms, 6 k-points) on 16 vCPUs (AMD EPYC).", "Together these used 106 vCPU-hours.", "These runs were for 8 cuts of its faces together."]}}